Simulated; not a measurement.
{"formula": "Sr2.667Ca0.333SiO", "space_group": "Pnma", "property": "random alloy", "of": {"alloy": "(Sr1-xCax)3SiO", "x": 0.111}, "method": {"name": "r²SCAN+rVV10 on a special quasirandom cell of 120 atoms, at 0 K and without the entropy of mixing; the gap is HSE06's without spin–orbit coupling, self-consistent on one k-point, plus what a dense mesh adds in the end members, and with degenerate band edges averaged", "program": "The DFT code, and icet 4.0 for the arrangement", "known_error": "In our tests on 27 semiconductors to which it gave under 1 eV, HSE06 missed the measured gap by 0.2 eV on average; in 15 alloys, mostly of tetrahedral semiconductors, its bowing was 0.2 eV off on average."}, "notes": ["The distances are means over each shared site's 2 nearest atoms.", "Ca is spread evenly over 2 kinds of site, though real atoms may prefer one."], "structure": {"cell": {"a": 7.049, "b": 9.972, "c": 7.059}, "sites": [[{"Sr": 0.889, "Ca": 0.111}, "4c", 0.0059, 0.25, 0.0536], [{"Sr": 0.889, "Ca": 0.111}, "8d", 0.2262, 0.0275, 0.7261], ["Si", "4c", 0.484, 0.25, -0.0036], ["O", "4a", 0, 0, 0]], "relaxed_in": "r²SCAN+rVV10", "starting_structure": "one between the relaxed Sr3SiO and Ca3SiO, both begun in the structure of Sr3SiO, which is a measured one from the Crystallography Open Database"}, "values": {"band_gap_eV": 0.67, "band_gap_with_spin_orbit_eV": 0.67, "gap_type": "direct", "valence_top_at": "Γ", "conduction_bottom_at": "Γ", "bowing_at_this_x_eV": 0.2, "end_members_gaps_in_this_structure_eV": {"Sr3SiO": 0.7, "Ca3SiO": 0.57}, "mixing_energy_meV_per_atom": 8.4, "interaction_parameter_eV_per_shared_site": 0.142, "formation_energy_eV_per_atom": -1.536, "density_g_per_cm3": 3.9, "volume_Å3_per_atom": 24.81, "volume_above_vegards_law_percent": 0.2, "mean_nearest_neighbour_distances_Å": {"Sr–O": 2.53, "Ca–O": 2.42}}, "ground_state": {"method": "r²SCAN+rVV10", "program": "dft", "energy_above_hull_meV_per_atom": 16}, "notes_on_the_results": {"notes": ["Among measured and predicted phases the hull is of Sr3SiO (Pnma), Sr2Si (Pnma) and CaO (Fm-3m), and lies 8 meV per atom below the end members in this structure, from which the mixing energy is taken.", "The structure is the supercell's average, in Sr3SiO's symmetry, and the atoms lie up to 0.17 Å from its sites. A learned potential took the relaxation's first steps, and DFT finished it.", "The formation energy is relative to fcc Sr (ferromagnetic in r²SCAN+rVV10, unlike the real metal; the moments lower that metal by about 8 meV per Sr atom), fcc Ca, diamond Si and O₂ molecules."]}, "run_times": {"this_property": ["r²SCAN+rVV10 single point (20 atoms, 24 k-points, spin-polarised): 26 s on 4 vCPUs (AMD EPYC).", "r²SCAN+rVV10 single point (20 atoms, 72 k-points): 9 s on 16 vCPUs (AMD EPYC).", "r²SCAN+rVV10 relaxation (20 atoms, 36 k-points, 5 steps): 12 s on 16 vCPUs (AMD EPYC).", "r²SCAN+rVV10 single point with band energies, 2 runs (20 atoms, 54 k-points): 6 s (bands at 5 k-points) and 16 s (bands at 74 k-points) on 16 vCPUs (AMD EPYC).", "The learned potential PET-MAD, first guess at the structure, which DFT may not use (20 atoms): 12 s on 4 vCPUs (AMD EPYC).", "r²SCAN+rVV10 single point, 4 runs (20 atoms): from 17 s (36 k-points, light settings) to 45 s (24 k-points, spin-polarised) on 4 vCPUs (Intel Xeon), summing to 2.1 min.", "r²SCAN+rVV10 single point (20 atoms, 36 k-points, spin-polarised, light settings): 13 s on 16 vCPUs (Intel Xeon).", "r²SCAN+rVV10 relaxation, 4 runs: from 15 s (20 atoms, 96 k-points, 2 steps) to 5.0 min (120 atoms, 2×2×2 k-mesh, 4 steps) on 16 vCPUs (Intel Xeon), summing to 5.9 min.", "r²SCAN+rVV10 single point with band energies, 4 runs: from 11 s (20 atoms, 72 k-points, bands at 90 k-points) to 22 s (120 atoms, 1 k-point, bands at 1 k-point) on 16 vCPUs, summing to 59 s.", "r²SCAN+rVV10 single point with band energies, 2 runs (20 atoms, 6 k-points, bands at 1 k-point): 12 to 13 s each on 4 vCPUs (Intel Xeon).", "The learned potential PET-MAD, relaxations of the shaken end members, with the choice of their supercell (120 atoms): 54 s on 4 vCPUs (AMD EPYC).", "HSE06 single point with band energies (20 atoms, 32 k-points, bands at 1 k-point): 41 s on 32 vCPUs (Intel Xeon).", "HSE06 single point with band energies, 3 runs (20 atoms, bands at 1 k-point): from 22 s to 42 s (both of those: 6 k-points) on 16 vCPUs (Intel Xeon), summing to 94 s.", "icet and the learned potential PET-MAD, search for a special quasirandom structure, and its relaxation to start DFT from (120 atoms): 70 s on 4 vCPUs (AMD EPYC).", "r²SCAN+rVV10+SOC single point with band energies, 2 runs (20 atoms, 6 k-points, bands at 1 k-point): 12 to 14 s each on 16 vCPUs (Intel Xeon).", "HSE06 single point with unfolded bands (120 atoms, 1 k-point, bands at 1 k-point): 32 min on 32 vCPUs (Intel Xeon).", "Together these used 20 vCPU-hours.", "Its runs, timed or not, include those on its pure end members."]}}